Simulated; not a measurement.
{"formula": "Zr4NiP", "space_group": "P4/mcc", "property": "surface energy and work function", "of": {"face": "(1 0 0)", "terminations": ["Zr, with Ni at 1.03 Å beneath it as cut", "Zr, with P at 1.04 Å beneath it as cut"]}, "method": {"name": "r²SCAN on a slab", "program": "dft", "known_error": "In our r²SCAN tests, work functions were 0.2 eV too low on average and up to 0.7 (37 faces of 16 crystals), and five elements' mean surface energies within 21% of measurement; compounds' are untested."}, "notes": ["The slab has no spin, so any moment that Ni would take up at the face is left out.", "The surface stress is rough: in our test on one face of a metal, it went from 0.8 to 1.9 N/m with the mesh and the thickness.", "The cut breaks 34.8 Zr–Zr (3.14 to 3.44 Å), 11.6 Zr–Ni (2.76 Å) and 11.6 Zr–P (2.78 Å) bonds per nm², for the two new faces together.", "The slab's two sides differ, so its energy and stress are their means, and any pair of numbers is in the order of the terminations.", "The slab is bare and stoichiometric. A learned potential (PET-OMat) chose its cut and starting positions, from which r²SCAN relaxed it, with its middle held. A reconstruction may have been missed, and no other thickness was tried."], "structure": {"cell": {"a": 6.45, "c": 5.35}, "sites": [["Zr", "8m", 0.1589, 0.3384, 0], ["Ni", "2a", 0, 0, 0.25], ["P", "2c", 0.5, 0.5, 0.25]], "relaxed_in": "r²SCAN", "starting_structure": "a calculated one from the Materials Project", "slab": {"atoms": 24, "thickness_A": 12.9, "surface_cell": {"a": 5.35, "b": 6.45, "gamma": 90.0}}}, "values": {"mean_surface_energy_J_per_m2": 2.08, "work_function_eV": [3.0, 2.94], "mean_tensile_surface_stress_averaged_over_directions_N_per_m": 1.7, "outer_atoms_move_out_from_slab_middle_A": [{"Zr": -0.17}, {"Zr": -0.08}]}, "ground_state": {"method": "r²SCAN", "program": "dft", "energy_above_hull_meV_per_atom": 84, "magnetic_order": "none"}, "notes_on_the_results": {"notes": ["Another cut of this face gives 1.85 J/m²."]}, "run_times": {"this_property": ["The learned potential PET-OMat, first guess at the structure, which DFT may not use (12 atoms): 7 s on 4 vCPUs (AMD EPYC).", "The learned potential PET-OMat, screening and relaxations of candidate slabs, 4 runs (at most 112 atoms): from 29 s (1 face) to 2.2 min (13 faces) on 16 vCPUs, summing to 3.9 min.", "r²SCAN relaxation in a fixed cell, 4 runs (cell with vacuum): from 68 s (24 atoms, 36 k-points, 6 steps) to 2.2 min (48 atoms, 16 k-points, 6 steps) on 16 vCPUs (Intel Xeon), summing to 6.3 min.", "r²SCAN relaxation in a fixed cell (24 atoms, 42 k-points, cell with vacuum, 5 steps): 70 s on 4 vCPUs (AMD EPYC 9R45).", "r²SCAN single point (36 atoms, 63 k-points, cell with vacuum): 4 s on one H100 GPU.", "r²SCAN single point, 3 runs: from 54 s (24 atoms, 468 k-points) to 1.8 min (12 atoms, 1,008 k-points) on 4 vCPUs, summing to 4.0 min.", "r²SCAN single point, 5 runs: from 13 s (12 atoms, 1,053 k-points) to 73 s (24 atoms, 99 k-points, cell with vacuum) on 16 vCPUs, summing to 3.8 min.", "Together these used 4.1 vCPU-hours and 4 s of an H100.", "These runs were for 5 cuts of its faces together."]}}